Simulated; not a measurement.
{"formula": "LiHoAuAl", "space_group": "F-43m", "property": "refractive index and optical absorption", "method": {"name": "r²SCAN by independent particles, moved to HSE06's gap, without excitons, local fields, phonons or spin–orbit coupling", "program": "our DFT code", "known_error": "We have no test with 4f electrons held in the core, and in our tests on 54 other crystals with direct gaps over 1.2 eV, it missed the refractive index measured below the gap by 3% on average."}, "notes": ["The 4f electrons of Ho are held in the core, so every transition from or to them is missing, and the real crystal can absorb light below these onsets.", "The onsets share the error of HSE06's gap. In our tests on six semiconductors with 4f electrons in the core, HSE06's gap was narrower than the measured one, mostly an edge of absorption, by 0.35 eV on average and by up to 0.6.", "The remaining notes are on the crystal's structure and ground state.", "Ho is calculated as trivalent, with its 4f electrons held in the core, so their moment and levels are left out. Its PAW file is pslibrary's, regenerated with an added f projector that was set by agreement with VASP.", "In an intermetallic compound, boride, carbide or silicide of a transition metal, the gap in r²SCAN can be too wide as well as too narrow.", "The ground state's values with spin–orbit coupling are our DFT code's without it, plus the changes that VASP finds in r²SCAN, since our DFT code can't add it with our PAW files that hold 4f electrons in the core."], "caution": "Some of these results are doubtful; see the notes after them.", "values": {"refractive_index_at_long_wavelengths": 4.39, "electronic_permittivity": 19.3, "refractive_index_at_589_nm": 4.13, "abbe_number": null, "onset_of_direct_absorption_at_1_per_μm_eV": 1.46, "onset_above_band_gap_eV": 0.99, "onset_of_direct_absorption_at_10_per_μm_eV": 1.5, "direct_absorption_at_589_nm_per_μm": 60, "efficiency_of_an_ideal_solar_cell_0.5_μm_thick_by_direct_absorption_percent": 5.6}, "structure": {"cell": {"a": 6.619}, "sites": [["Li", "4a", 0, 0, 0], ["Ho", "4c", 0.25, 0.25, 0.25], ["Au", "4b", 0.5, 0.5, 0.5], ["Al", "4d", 0.75, 0.75, 0.75]], "relaxed_in": "r²SCAN", "starting_structure": "a calculated one from the Alexandria database"}, "ground_state": {"method": "r²SCAN", "program": "our DFT code", "energy_above_hull_meV_per_atom": 0, "magnetic_order_without_4f_moments": "none"}, "notes_on_the_results": {"notes": ["Every transition is moved up by 0.19 eV, which makes the least direct gap 1.46 eV, as in HSE06. The band gap in HSE06 is 0.47 eV, and without phonons nothing is absorbed between the two.", "The transition across r²SCAN's least direct gap, at X, is allowed: its Kane energy 2|p|²/m is 1.99 eV, as a mean over polarisations. That is summed over the 2 transitions within about 0.03 eV of the lowest.", "Up to 8 eV, the mean ε₂, smoothed by 0.1 eV, has peaks of 32 at 1.8 eV, 19 at 3.8 eV and 14 at 4.7 eV.", "Light of 589 nm lies above the direct gap, so the index there is the real part of a complex one, which we haven't tested and which can change fast with the wavelength. The index doesn't rise from 656 nm to 486, where it is 4.82 and 3.79, so it has no Abbe number.", "Sunlight (AM1.5G) offers 66.8 mA/cm² above the band gap of 0.47 eV, of which a film 500 nm thick on a mirror, with no reflection at its front, absorbs 30.4 by direct transitions. With only the radiative loss of a perfect absorber with that gap, a film's efficiency would be 5.6%. With so indirect a gap a real film also absorbs with a phonon's help, as silicon does, and could be far more efficient.", "Spin–orbit coupling, which is left out, narrows the least direct gap by an estimated 0.06 eV, and may move the onsets by as much."]}, "run_times": {"this_property": ["Our DFT code, HSE06 single point with band energies (4 atoms, 6×6×6 k-mesh, bands at 1 k-point): 12 s on 16 vCPUs (Intel Xeon).", "Our DFT code, r²SCAN single point with independent-particle optics (4 atoms, 432 k-points, 39 bands, k·p interpolation between the k-points): 19 s on 4 vCPUs (Intel Xeon).", "Our DFT code, r²SCAN single point with independent-particle optics (4 atoms, 432 k-points, 1 k-point for the optics, 12 empty bands): 9 s on 4 vCPUs (Intel Xeon).", "Together these used 5.1 vCPU-minutes."]}}